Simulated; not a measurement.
{"formula": "MgTlP", "space_group": "R-3m", "property": "optical response and colour of a metal", "method": {"name": "r²SCAN+rVV10", "program": "dft", "known_error": "In our tests on 21 metals, its reflectance near 633 nm missed the measured one by 4 percentage points in the median, but by 19 to 28 in copper, TiN and AuAl₂, and in an earlier test by 38 in VN."}, "notes": ["The spectrum is that of independent particles, without local fields or spin–orbit coupling. The free electrons' damping isn't calculated, but taken as 0.1 eV. The transitions between bands are smeared by 0.1 eV, and their lifetimes, which would smooth peaks and dips, are left out.", "A reflectance is a flat surface's at normal incidence, and the colour is that of its mirror reflection in daylight. They and ε are means over polarisations. The film is free-standing and has that mean ε, and the sunlight is AM1.5G. The sphere is far smaller than the wavelength, and a value for a range is a mean over photon energy.", "Local fields would change ε most for light polarised perpendicular to its layers."], "caution": "Some of these results are doubtful; see the notes after them.", "structure": {"cell": {"a": 4.282, "c": 28.336}, "sites": [["Mg", "6c", 0, 0, 0.2006], ["Tl", "6c", 0, 0, 0.3781], ["P", "6c", 0, 0, 0.1076]], "relaxed_in": "r²SCAN+rVV10", "starting_structure": "a calculated one from the Alexandria database"}, "values": {"unscreened_plasma_energy_of_free_electrons_eV": null, "polarisation_of_plasmon_and_onset": "none, as they are those of the mean ε", "lowest_plasmon_eV": null, "interband_onset_eV": 1.56, "reflectance_percent": {"450 nm": 51, "550 nm": 41, "633 nm": 39, "650 nm": 39}, "permittivity_at_633_nm": {"ε1": 18, "ε2": 5.6}, "interband_ε2": {"0.5 eV": 0.0, "0.75 eV": 0.16, "1 eV": 0.14, "1.25 eV": 0.27, "1.5 eV": 0.82, "2 eV": 5.6, "3 eV": 33, "5 eV": 8.7}, "colour_CIELAB": {"L*": 70, "a*": 2, "b*": -11, "C*": 11}, "sunlight_absorbed_by_an_opaque_piece_percent": 61, "daylight_through_a_10_nm_film_percent": 37, "width_of_hyperbolic_range_eV": 0.0, "absorption_of_a_small_sphere_in_water_um2_per_um3": {"400 to 700 nm": 3.7, "700 to 1350 nm": 0.31}, "mean_interband_ε2_from_800_to_2500_nm": 0.27}, "ground_state": {"method": "r²SCAN+rVV10", "program": "dft", "energy_above_hull_meV_per_atom": 55, "magnetic_order": "none"}, "notes_on_the_results": {"notes": ["In this method it is a semimetal, whose few free carriers depend on how the Fermi level is smeared. Their plasma energy comes out about 1.0 eV (0.9 across c and 1.3 along c), which is too rough to count as a value, and the plasmon gets none either.", "Up to 8 eV, the mean ε₂ of the transitions between bands has local peaks of 33 at 3.0 eV and 6.6 at 6.0 eV. It first reaches 1 at 1.56 eV.", "At 633 nm, depending on the polarisation, it reflects 37% across c and 45% along c, a contrast of 8 points.", "The absorption of a small sphere of it in water has no strong, clear peak between 0.5 and 5 eV, but rises to 65 μm² per μm³ by 5 eV. The sphere's plasmon needs ε₁ near −3.5 and a small ε₂.", "From 3.04 eV to 3.58 eV, ε₁ is negative for one polarisation and positive for another, and that is the widest of several such stretches. But to count as hyperbolic it has to be larger in size than ε₂ in both, and no such range is 0.05 eV wide. Within that stretch it comes nearest at 3.12 eV, where ε is 5.8 + 28i across c and −7.5 + 33i along c."]}, "run_times": {"this_property": ["r²SCAN+rVV10 single point with independent-particle optics (6 atoms, 400 k-points, 71 bands, k·p interpolation between the k-points): 1.8 min on 4 vCPUs (Intel Xeon)."]}}